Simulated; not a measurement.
{"formula": "ZrPd", "space_group": "Cmcm", "property": "surface energy and work function", "of": {"face": "(0 2 1)", "termination": "Pd, with Zr at 1.32 Å beneath it as cut"}, "method": {"name": "r²SCAN on a slab", "program": "dft", "known_error": "In our r²SCAN tests, work functions were 0.2 eV too low on average and up to 0.7 (37 faces of 16 crystals), and five elements' mean surface energies within 21% of measurement; compounds' are untested."}, "notes": ["The surface stress is rough: in our test on one face of a metal, it went from 0.8 to 1.9 N/m with the mesh and the thickness.", "The cut breaks 26.3 Zr–Pd (2.80 to 2.81 Å), 8.8 Zr–Zr (3.57 Å) and 4.4 Pd–Pd (2.85 Å) bonds per nm², for the two new faces together.", "The slab is bare and stoichiometric. A learned potential (PET-OMat) chose its cut and starting positions, from which r²SCAN relaxed it. A reconstruction may have been missed, and no other thickness was tried."], "values": {"surface_energy_J_per_m2": 2.14, "work_function_eV": 4.31, "tensile_surface_stress_averaged_over_directions_N_per_m": 2.1, "outer_atoms_move_out_from_slab_middle_A": {"Pd": -0.11}}, "structure": {"cell": {"a": 3.369, "b": 10.413, "c": 4.338}, "sites": [["Zr", "4c", 0, 0.1408, 0.25], ["Pd", "4c", 0, 0.4109, 0.25]], "relaxed_in": "r²SCAN", "starting_structure": "a calculated one from the Materials Project", "slab": {"atoms": 20, "thickness_A": 16.7, "surface_cell": {"a": 3.37, "b": 6.98, "gamma": 104.0}}}, "ground_state": {"method": "r²SCAN", "program": "dft", "energy_above_hull_meV_per_atom": 0, "magnetic_order": "none"}, "run_times": {"this_property": ["The learned potential PET-OMat, first guess at the structure, which DFT may not use (4 atoms): 7 s on 4 vCPUs (Intel Xeon).", "The learned potential PET-OMat, screening and relaxations of candidate slabs, 3 runs (at most 112 atoms): from 25 s (1 face) to 1.9 min (12 faces) on 16 vCPUs, summing to 3.0 min.", "r²SCAN relaxation in a fixed cell, 3 runs (cell with vacuum): from 10 s (12 atoms, 99 k-points, 5 steps) to 32 s (20 atoms, 66 k-points, 4 steps) on 16 vCPUs (AMD EPYC), summing to 69 s.", "r²SCAN single point, 3 runs (cell with vacuum): from 14 s (12 atoms, 221 k-points) to 43 s (20 atoms, 136 k-points) on 16 vCPUs (AMD EPYC), summing to 88 s.", "r²SCAN single point, 3 runs (4 atoms): from 28 s (2,550 k-points) to 73 s (2,720 k-points) on 4 vCPUs (AMD EPYC), summing to 2.4 min.", "Together these used 99 vCPU-minutes.", "These runs were for 3 cuts of its faces together."]}}